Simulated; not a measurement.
{"formula": "NH4LiBeF4", "space_group": "Pna2_1", "property": "lattice thermal conductivity", "of": {"temperature_K": 600}, "method": {"name": "the phonons' Boltzmann equation with three-phonon, four-phonon and isotope scattering, and wave-like tunnelling between branches, on forces from r²SCAN", "program": "The DFT code, phono3py 4.13 and FourPhonon 1.3, with our own scripts for the force constants", "known_error": "In our tests near 300 K, some in PBEsol, crystals that were too anharmonic for this method or had imaginary modes came out at 0.3 to 4 times the measured value."}, "notes": ["The crystal is taken as perfectly ordered, and any mixing of its elements on one kind of site, as in a solid solution, would usually lower the conductivity, and greatly if their masses differ widely.", "An element's sites are numbered in the order in which the structure lists them.", "Wavevectors q are in the reciprocal axes of the conventional cell.", "The remaining notes are on the crystal's structure and ground state.", "The gap in r²SCAN is typically 20 to 30% too narrow, by our tests."], "caution": "Some of these results are doubtful; see the notes after them.", "values": {"conductivity_W_per_m_K": null}, "structure": {"cell": {"a": 8.693, "b": 8.954, "c": 5.108}, "sites": [["Li", "4a", 0.1906, 0.0856, 0], ["Be", "4a", 0.201, 0.9148, 0.5002], ["N", "4a", 0.0029, 0.7338, 0.0108], ["H", "4a", 0.002, 0.2321, 0.3202], ["H", "4a", 0.0103, 0.8254, 0.1298], ["H", "4a", 0.0953, 0.3245, 0.559], ["H", "4a", 0.0988, 0.6681, 0.0414], ["F", "4a", 0.0218, 0.909, 0.4978], ["F", "4a", 0.2395, 0.2698, 0.1224], ["F", "4a", 0.2421, 0.4322, 0.7123], ["F", "4a", 0.2454, 0.5529, 0.1609]], "relaxed_in": "r²SCAN", "starting_structure": "a calculated one from the Materials Cloud three-dimensional crystals database, as copied in the data set Massive Atomic Diversity"}, "ground_state": {"method": "r²SCAN", "program": "dft", "energy_above_hull_meV_per_atom": 0, "magnetic_order": "none"}, "notes_on_the_results": {"notes": ["The conductivity isn't settled, since at 600 K the calculated widths of its phonons are on average 81.9% of their frequencies, counting none as over 100%, and we trust this perturbation theory only up to 8%. Without four-phonon scattering, whose calculated rates are unsure once they are so high, the mean width would be 29.0%. The fitted force constants give no imaginary phonon.", "The solution itself came to 2.49 W/(m K), as a mean over directions. That and the figures below may be far off, and count as no values. In our tests, crystals that were too anharmonic mostly came out at 0.4 to 0.9 times their measured conductivities, but CuI at 4 times. The force constants were fitted to the forces in 70 randomly displaced supercells, with Born charges found by perturbation theory with r²SCAN.", "By direction, the solution came to 2.21 W/(m K) along a, 2.41 along b and 2.83 along c.", "The heat capacity is 3.33 MJ/(m³ K). In displacements as large as classical thermal motion's, the cubic forces are 26% of the harmonic ones. The strongest bonds set that figure, which says little of a loosely held atom. Over all the modes, most of which carry little heat, the phonons' widths are on average 81.9% of their frequencies, and would be 29.0% without four-phonon scattering. Four-phonon collisions make 70% of the scattering of those that carry the heat.", "Half of the heat is carried by phonons below 531 cm⁻¹, and nine tenths below 870, in a spectrum that reaches 3461 and whose widest gap runs from 1746 to 3229. Half is carried by free paths of over 0.08 nm, in modes that hold 1.6% of the heat capacity. Half is carried by phonons that are faster than 1.4 km/s, and half by those that live longer than 0.07 ps. These medians follow whichever modes still carry the heat, so more scattering can raise them.", "By frequency, in steps of 100 cm⁻¹ from zero, the shares of the heat are 37, 2, 0, 1, 7, 6, 5, 4 and 37%, with 1% above 900. By branch, counted from the lowest at each wavevector, the first 6 carry 9, 19, 2, 2, 1 and 1%, and the other 126 together 66%.", "These are the 8 modes with the largest shares of the heat on this mesh of 63 wavevectors, each with its number of equivalent wavevectors, its frequency, speed and lifetime, and their joint share: branch 2 at q = (0, 0, 1/7), ×2, 26 cm⁻¹, 2.8 km/s, 0.55 ps, 14.7%; branch 1 at q = (0, 0, 1/7), ×2, 26 cm⁻¹, 2.7 km/s, 0.27 ps, 6.6%; branch 93 at q = (1/3, 1/3, 1/7), ×8, 863 cm⁻¹, 2.1 km/s, 0.12 ps, 4.1%; branch 2 at q = (1/3, 0, 0), ×2, 40 cm⁻¹, 2.3 km/s, 0.08 ps, 2.5%; branch 94 at q = (1/3, 1/3, 2/7), ×8, 870 cm⁻¹, 1.4 km/s, 0.15 ps, 2.4%; branch 1 at q = (1/3, 0, 0), ×2, 36 cm⁻¹, 2.3 km/s, 0.06 ps, 1.8%; branch 2 at q = (0, 1/3, 0), ×2, 41 cm⁻¹, 3.0 km/s, 0.03 ps, 1.5%; branch 94 at q = (0, 1/3, 2/7), ×4, 868 cm⁻¹, 1.4 km/s, 0.16 ps, 1.3%. The modes nearest Γ also stand for the longer waves that the mesh misses, so their shares, and those of the lowest frequencies, depend on the mesh. The four-phonon rates are sampled at random, so the lifetime and share of a mode that is scattered mostly that way can be far off.", "It would be 4% higher without four-phonon scattering, the same with one isotope of each element, and the same by relaxation times. Tunnelling between modes gives 99% of it, or 2.5 W/(m K), which is left out of the shares of the heat above. In grains of 100 nm, whose walls scatter every phonon, it is 2.49 W/(m K), or 100% as much. That includes 2.5 W/(m K) of tunnelling, which was calculated again with the walls' scattering added to the modes' widths. Of the heat in those grains, tunnelling aside, half is carried below 532 cm⁻¹ and nine tenths below 870, and the lowest three branches carry 30%. With tunnelling, the conductivity within such a grain is 2.21 W/(m K) along a, 2.41 along b and 2.83 along c. Tunnelling isn't calculated again for the mean values without four-phonon scattering and with one isotope of each element, but is held at 2.5 W/(m K).", "By the fitted force constants, the lowest optical mode at Γ is 47 cm⁻¹, with 92% of its kinetic energy on F (46% on F1 and 34% on F2); and the lowest mode of the waves that double the cell, at q = (0, 1/2, 1/2), is 40 cm⁻¹, with 86% of its kinetic energy on F (48% on F1 and 23% on F2). Under 40 cm⁻¹ the fit can be off by tens of cm⁻¹, and can hide a weak instability. A mode can be low because its atoms are heavy, so these shares needn't show which atom is held most loosely.", "At 600 K its phonons are strongly damped. Heat then also shifts their frequencies, which is left out, and can change the value by a third or more. The widths and the four-phonon share may be too high, and the conductivity too low, since the crystal has stiff bonds, with phonons up to 3461 cm⁻¹, and where such bonds swing, as in a molecular ion, this method can overstate four-phonon scattering. Hydrogen's zero-point motion is large, and its effect on the force constants is left out. In our test, r²SCAN gave LiH 1.5 times its measured conductivity, and NaH 3 times a pressed pellet's.", "In its harmonic spectrum, by frozen waves, a mode at Γ or on the zone's boundary is too soft, beside the calculation's noise, to be sure of its frequency or that it's real."]}, "run_times": {"this_property": ["Drawing of randomly displaced supercells: 10 s on 4 vCPUs (AMD EPYC).", "r²SCAN single point, 74 runs: from 7 s (132 atoms, 4 k-points) to 27 s (220 atoms, 6 k-points) on 16 vCPUs, summing to 17 min.", "r²SCAN DFPT permittivity and Born charges with their ground state (44 atoms, 24 k-points, further k-points of its own for the field's response): 16 s on 16 vCPUs (AMD EPYC).", "phono3py and FourPhonon, phonon Boltzmann transport with three-phonon scattering and randomly sampled four-phonon processes, after a fit of force constants to given forces (44 atoms, 63 three-phonon q-points): 14 min on 16 vCPUs (AMD EPYC).", "Together these used 8.5 vCPU-hours."]}}